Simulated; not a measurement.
{"formula": "Mg8PdAu2", "space_group": "Immm", "property": "relaxed structure and formation energy", "method": {"name": "r²SCAN", "program": "our DFT code", "known_error": "On alloys and other crystals with few anions or none in our tests, it missed measured formation enthalpies by 0.05 eV per atom and volumes by 1.5% on average. Its competing phases and elements may have used any of our builds. Put on one zero, their energies agreed within 0.13 meV per atom in nine of ten, but about one magnetic run in fifty ended in another state."}, "notes": ["A learned potential took the relaxation's first steps, and DFT finished it. No distortion of lower symmetry was looked for, except any that an order of spins or orbitals brings, so the crystal may be unstable against one.", "The values with spin–orbit coupling rest on a further run, with no atom moved. All the others leave it out. In our tests on six compounds, our DFT code and VASP differed by 0.01 eV per atom on average in the coupling's effect on the formation energy.", "The hull is built from a list of measured and predicted phases of these elements, in the same method. Most of those were relaxed by a learned potential and then loosely by DFT, which in a few left the potential's cell as it was.", "In our tests the cohesive energies of 22 transition metals missed by 0.4 eV per atom on average, and a compound carries its elements' errors in proportion.", "The states at the Fermi level are averaged over about 0.1 eV.", "A label such as Mg1 counts that element's sites, in the structure's order.", "The formation energy is relative to hcp Mg, fcc Pd (ferromagnetic in r²SCAN, unlike the real metal; the moments lower that metal by about 10 meV per Pd atom) and fcc Au."], "structure": {"cell": {"a": 4.486, "b": 7.488, "c": 12.479}, "sites": [["Mg", "4g", 0, 0.3059, 0], ["Mg", "4i", 0, 0, 0.142], ["Mg", "8l", 0, 0.2221, 0.3433], ["Pd", "2b", 0, 0.5, 0.5], ["Au", "4j", 0.5, 0, 0.3087]], "relaxed_in": "r²SCAN", "before_relaxation": {"source": "a calculated one from the Alexandria database", "space_group": "Immm", "cell": {"a": 4.511, "b": 7.544, "c": 12.605}, "sites": [["Mg", "4g", 0, 0.3052, 0], ["Mg", "4i", 0, 0, 0.1426], ["Mg", "8l", 0, 0.222, 0.3444], ["Pd", "2b", 0, 0.5, 0.5], ["Au", "4j", 0.5, 0, 0.3083]]}}, "values": {"formation_energy_eV_per_atom": -0.423, "energy_above_hull_meV_per_atom": 37, "cohesive_energy_eV_per_atom": 2.66, "band_gap_eV": 0.0, "states_at_fermi_level_per_eV_per_atom": 0.32, "unenhanced_sommerfeld_coefficient_mJ_per_K2_per_mol_of_atoms": 0.76, "density_g_per_cm3": 5.51, "volume_Å3_per_atom": 19.05, "magnetic_order": "none", "formation_energy_with_spin_orbit_eV_per_atom": -0.434, "band_gap_with_spin_orbit_eV": 0.0, "states_at_fermi_level_with_spin_orbit_per_eV_per_atom": 0.32, "dimensions_of_bonding": 3, "is_polar": false, "nearest_neighbours_Å": {"Mg–Au": 2.79, "Mg–Pd": 2.86}, "neighbours": {"Mg1": "2 Au at 2.79 Å, 7 Mg (2 at 2.90, 1 at 2.91 and 4 at 2.98 Å) and 2 Pd at 3.21 Å", "Mg2": "2 Pd at 2.86 Å, 8 Mg (2 at 2.90, 2 at 3.01 and 4 at 3.07 Å) and 2 Au at 3.06 Å [cuboctahedron]", "Mg3": "3 Au (1 at 2.82 and 2 at 2.83 Å), 1 Pd at 2.86 Å and 8 Mg at 2.98 to 3.33 Å", "Pd": "12 Mg (8 at 2.86 and 4 at 3.21 Å) [cuboctahedron]", "Au": "10 Mg at 2.79 to 3.06 Å"}, "shortest_distances_of_other_pairs_Å": {"Pd–Au": 3.85}, "lowest_mixture_of_other_formulas": [{"formula": "Mg3Au", "space_group": "P6_3cm", "share_of_atoms": 0.727, "formation_energy_eV_per_atom": -0.434, "structure_is_from": "the Materials Project"}, {"formula": "Mg2Pd", "space_group": "Fd-3m", "share_of_atoms": 0.273, "formation_energy_eV_per_atom": -0.528, "structure_is_from": "the Materials Project"}], "energy_above_that_mixture_meV_per_atom": 37}, "notes_on_the_results": {"notes": ["Another structure of this formula, one from Alexandria in space group C2/m, lies 5 meV per atom below the crystal, which counts as a tie, and has nearly the same volume.", "No moments survive from a start with parallel spins."]}, "run_times": {"relaxation_and_ground_state": ["The learned potential PET-MAD, first guess at the structure, which DFT may not use (11 atoms): 11 s on 4 vCPUs (AMD EPYC).", "Our DFT code, r²SCAN single point, 3 runs (11 atoms): from 11 s (45 k-points, spin-polarised) to 19 s (192 k-points, spin-polarised, light settings) on 4 vCPUs (AMD EPYC), summing to 41 s.", "Our DFT code, r²SCAN single point (11 atoms, 480 k-points): 15 s on 16 vCPUs (Intel Xeon).", "Our DFT code, r²SCAN relaxation, 2 runs (11 atoms): 10 s (192 k-points, 5 steps) and 19 s (480 k-points, 4 steps) on 16 vCPUs.", "Our DFT code, r²SCAN single point with band energies (11 atoms, 240 k-points, bands at 193 k-points): 8 s on 16 vCPUs (Intel Xeon).", "Our DFT code, r²SCAN single point with density of states (11 atoms, 135 k-points, 1,080-point k-mesh for the density of states): 6 s on 16 vCPUs (AMD EPYC).", "Our DFT code, r²SCAN+SOC single point with density of states (11 atoms, 135 k-points, 1,080-point k-mesh for the density of states): 31 s on 16 vCPUs (Intel Xeon).", "Together these used 27 vCPU-minutes."]}}